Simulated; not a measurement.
{"formula": "Na2O2·8H2O", "space_group": "C2/c", "property": "effective masses", "method": {"name": "r²SCAN+rVV10 without spin–orbit coupling or phonons, as the bare bands' conductivity masses, averaged over each edge's carriers at 300 K", "program": "The DFT code and BoltzTraP2 26.3.1", "known_error": "We have no test on bands as narrow as its holes', whose masses depend strongly on the functional, and whose real carriers often hop as small polarons, while in our tests the electrons' masses of 12 semiconductors were 8% off HSE06's."}, "notes": ["A carrier's mass is the harmonic mean over directions.", "The distance to the next band is the least at one k-point, among the states within 0.1 eV of the edge.", "A density-of-states mass gives the effective density of states at 300 K, and can lie under the conductivity mass where a band isn't parabolic.", "Values are capped at 50 mₑ. A heavier mass is only rough, and the interpolation's noise can make it far too light.", "Coordinates of k are in the reciprocal axes of the conventional cell.", "The remaining notes are on the crystal's structure and ground state.", "The gap in r²SCAN+rVV10 is typically 20 to 30% too narrow, by our tests."], "caution": "Some of these results are doubtful; see the notes after them.", "values": {"electron_mass_mₑ": 0.78, "electron_masses_by_direction_mₑ": {"at 19° from c": 2.2, "across that direction": 0.59}, "electron_density_of_states_mass_mₑ": 0.85, "effective_density_of_conduction_states_at_300_K_per_cm3": 2e+19, "conduction_bottom_at": "Γ", "distance_to_the_next_conduction_band_eV": 0.21, "hole_mass_mₑ": "over 50", "hole_masses_by_direction_mₑ": {"at 3° from the normal to the bc plane": "over 50", "at 3° from c": "over 50", "along b": "over 50"}, "hole_density_of_states_mass_mₑ": 41, "effective_density_of_valence_states_at_300_K_per_cm3": 6.6e+21, "valence_top_at": "near k = (0.64, 0, −0.58)", "distance_to_the_next_valence_band_eV": 0.0}, "structure": {"cell": {"a": 14.143, "b": 6.391, "c": 11.007, "beta": 118.23}, "sites": [["Na", "8f", 0.2014, 0.0057, 0.432], ["O", "8f", 0.0192, 0.4772, 0.6983], ["O", "8f", 0.0419, 0.1623, 0.4164], ["O", "8f", 0.1118, 0.1264, 0.7043], ["O", "8f", 0.1449, 0.3035, 0.014], ["O", "8f", 0.2128, 0.3404, 0.3438], ["H", "8f", 0.0215, 0.3075, 0.3753], ["H", "8f", 0.0688, 0.174, 0.5157], ["H", "8f", 0.0542, 0.0202, 0.6655], ["H", "8f", 0.0766, 0.2616, 0.7087], ["H", "8f", 0.081, 0.3689, 0.9347], ["H", "8f", 0.1195, 0.2583, 0.0771], ["H", "8f", 0.1441, 0.4136, 0.2855], ["H", "8f", 0.2375, 0.1307, 0.6923]], "relaxed_in": "r²SCAN+rVV10", "starting_structure": "a measured one from the Crystallography Open Database"}, "ground_state": {"method": "r²SCAN+rVV10", "program": "dft", "energy_above_hull_meV_per_atom": 16, "magnetic_order": "none"}, "notes_on_the_results": {"notes": ["Holes, whose edge lies at a point near k = (0.64, 0, −0.58): 100 mₑ at 3° from the normal to the bc plane, 190 at 3° from c and 230 along b, with a harmonic mean of 150. Their density-of-states mass, with all bands and valleys, is 41.2 mₑ. At the edge's own wavevector, the next band lies 0.03 eV lower. Among the states within 0.1 eV of the edge, that vertical distance falls to zero.", "A check of the slopes at some points suggests that the interpolation makes the holes about 11% too heavy.", "The remaining notes are on the crystal's structure and ground state.", "Its volume ends 7% smaller than in the measured structure from which it began. The calculation leaves out thermal and zero-point expansion."]}, "run_times": {"this_property": ["r²SCAN+rVV10 single point with band energies, 6 runs (56 atoms, 24 k-points): from 7 s (bands at 1 k-point) to 59 s (bands at 320 k-points) on 16 vCPUs (AMD EPYC), summing to 2.7 min.", "BoltzTraP2, band interpolation and Boltzmann transport (56 atoms, 6 bands, 486 irreducible k-points): 7 s on 4 vCPUs (AMD EPYC).", "Together these used 43 vCPU-minutes."]}}